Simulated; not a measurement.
{"formula": "NaAcOSe", "space_group": "P4/nmm", "property": "orbital make-up of the electronic states", "method": {"name": "r²SCAN, with Löwdin's projections of the states", "program": "our DFT code", "known_error": "In our tests on 61 crystals, our DFT code and VASP agreed within 0.05 eV on a centre and 1 point on a share nine times in ten, but another choice of orbitals often changes a share by 10 to 60% of itself, and typically moves a centre by 0.1 eV, or by 0.3 for an early metal's d and 0.7 for a metal's p."}, "notes": ["Our DFT code projects the states on free atoms' orbitals, made orthogonal by Löwdin's method, and our own script averages over energy, so counts and shares are approximate.", "A shell's centre is the mean energy of the middle 80% of its filled states, over all its element's atoms, and its marks are the means around their 10% and 90% points. Its count includes its share of the bonds, so a formally empty shell has one too.", "What a shell has below the lowest energy that is counted, as in the 2s bands of N, O and F, is left out, so its count can be short.", "Energies are from the valence-band top, and states are counted down to −12 eV. A shell may have gaps between its marks, so its centre is a mean and needn't be a level. Weight in a distant band can pull a mark far out, and the centre too.", "The shares of the highest filled and the lowest empty state are means over any states that are degenerate with them. Those within 0.3 eV can differ, since a flatter band nearby can outweigh that state.", "The d shell of Ac is wide enough to take in part of the neighbours' states, so its weight in the filled states can be too high.", "The f shell of Ac is empty in the free atom, so its count is mixed in from other states, and its weight in the filled states depends much on the projection.", "These states are calculated without spin–orbit coupling, which would split Se 4p.", "The remaining notes are on the crystal's structure and ground state.", "The gap in r²SCAN is typically 20 to 30% too narrow, by our tests.", "With spin–orbit coupling a gap in r²SCAN is usually too narrow, so it needn't be nearer the real one than the gap without."], "caution": "Some of these results are doubtful; see the notes after them.", "values": {"filled_shells": {"Ac 6d": {"electrons_per_atom": 1.2, "centre_eV": -2.16, "lower_mark_eV": -5.5, "upper_mark_eV": -1.0}, "Ac 5f": {"electrons_per_atom": 0.4, "centre_eV": -1.66, "lower_mark_eV": -5.8, "upper_mark_eV": -0.5}, "O 2p": {"electrons_per_atom": 4.6, "centre_eV": -1.96, "lower_mark_eV": -2.7, "upper_mark_eV": -1.0}, "Se 4p": {"electrons_per_atom": 5.0, "centre_eV": -0.92, "lower_mark_eV": -2.0, "upper_mark_eV": -0.3}}, "shares_within_0.3_eV_of_the_valence_band_top_percent": {"Se 4p": 85, "O 2p": 7, "Ac 6d": 3, "Ac 5f": 3, "the rest": 2}, "shares_within_0.3_eV_of_the_conduction_band_bottom_percent": {"Se 4p": 9, "Ac 6d": 9, "O 2p": 1, "the rest": 81}, "shares_of_the_highest_filled_state_percent": {"Se 4p": 83, "O 2p": 12, "Ac 6d": 1, "Ac 5f": 1, "the rest": 2}, "shares_of_the_lowest_empty_state_percent": {"Se 4p": 6, "Ac 6d": 6, "the rest": 88}}, "structure": {"origin_choice": 2, "cell": {"a": 4.296, "c": 9.886}, "sites": [["Na", "2a", 0.75, 0.25, 0], ["Ac", "2c", 0.25, 0.25, 0.374], ["O", "2b", 0.75, 0.25, 0.5], ["Se", "2c", 0.25, 0.25, 0.8103]], "relaxed_in": "r²SCAN", "starting_structure": "a calculated one from the Alexandria database"}, "ground_state": {"method": "r²SCAN", "program": "our DFT code", "energy_above_hull_meV_per_atom": 16, "magnetic_order": "none"}, "notes_on_the_results": {"notes": ["The rest of the states lies in shells that aren't named, such as most elements' outer s, or in no orbital, as between the atoms. At the conduction-band bottom it is so large that the named shells are a poor description. Most metals' empty p shells aren't projected on, so their neighbours' counts and shares take in part of that weight."]}, "run_times": {"this_property": ["Our DFT code, r²SCAN single point with density of states (8 atoms, 108 k-points, 1,014-point k-mesh for the density of states): 10 s on 16 vCPUs (Intel Xeon)."]}}